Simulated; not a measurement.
{"formula": "Cs2CdF5", "space_group": "P4/mmm", "property": "optical response and colour of a metal", "method": {"name": "r²SCAN", "program": "dft", "known_error": "In our tests on 21 metals, its reflectance near 633 nm missed the measured one by 4 percentage points in the median, but by 19 to 28 in copper, TiN and AuAl₂, and in an earlier test by 38 in VN."}, "notes": ["The spectrum is that of independent particles, without local fields or spin–orbit coupling. The free electrons' damping isn't calculated, but taken as 0.1 eV. The transitions between bands are smeared by 0.1 eV, and their lifetimes, which would smooth peaks and dips, are left out.", "A reflectance is a flat surface's at normal incidence, and the colour is that of its mirror reflection in daylight. They and ε are means over polarisations. The film is free-standing and has that mean ε, and the sunlight is AM1.5G. The sphere is far smaller than the wavelength, and a value for a range is a mean over photon energy. The dip is the lowest clear local minimum from 390 to 750 nm, and its place is only rough.", "These are the figures of the magnetic order that is given, and can change much with that order. The plasma energy and colour can be far off if the moments are false.", "The lowest plasmon is taken as the first energy at which ε₁ rises through zero with an ε₂ under 2, or under 5 if that zero is sharp. The strongest peak of energy loss can lie far higher.", "The remaining notes are on the crystal's structure and ground state.", "Without a U, r²SCAN can turn an insulating oxide or halide with moments into a metal.", "r²SCAN can give a metal moments that are too large, or that the real one lacks, and can choose the wrong order."], "caution": "The crystal's structure or ground state is in some doubt; see the notes after the results.", "values": {"unscreened_plasma_energy_of_free_electrons_eV": 0.68, "least_unscreened_plasma_energy_over_polarisations_eV": 0.46, "polarisation_of_plasmon_and_onset": "along c", "lowest_plasmon_eV": 0.66, "interband_onset_eV": 8.01, "width_of_clear_window_above_plasmon_eV": 7.35, "reflectance_percent": {"450 nm": 53, "550 nm": 16, "633 nm": 6, "650 nm": 5}, "permittivity_at_633_nm": {"ε1": 2.5, "ε2": 0.45}, "dip_in_reflectance": {"wavelength_nm": 660, "reflectance_percent": 5}, "interband_ε2": {"0.5 eV": 0.0, "0.75 eV": 0.0, "1 eV": 0.0, "1.25 eV": 0.22, "1.5 eV": 2.6, "2 eV": 0.38, "3 eV": 0.0, "5 eV": 0.0}, "colour_CIELAB": {"L*": 47, "a*": 8, "b*": -47, "C*": 48}, "sunlight_absorbed_by_an_opaque_piece_percent": 85, "daylight_through_a_10_nm_film_percent": 78, "width_of_hyperbolic_range_eV": 0.3, "absorption_of_a_small_sphere_in_water_um2_per_um3": {"400 to 700 nm": 15, "700 to 1350 nm": 3.4}, "mean_interband_ε2_from_800_to_2500_nm": 0.5}, "structure": {"cell": {"a": 6.456, "c": 4.414}, "sites": [["Cs", "2e", 0, 0.5, 0.5], ["Cd", "1a", 0, 0, 0], ["F", "1b", 0, 0, 0.5], ["F", "4j", 0.228, 0.228, 0]], "relaxed_in": "r²SCAN", "starting_structure": "a calculated one from the Alexandria database"}, "ground_state": {"method": "r²SCAN", "program": "dft", "energy_above_hull_meV_per_atom": 33, "magnetic_order": "ferromagnetic", "kind_of_order_is_decided_in_this_method": false}, "notes_on_the_results": {"notes": ["The free electrons' plasma energy is 0.68 eV (0.5 across c and 1.0 along c). The plasmon is given for light polarised along c, where the crystal conducts best. With the transitions between bands, the lowest plasmon lies at 0.66 eV, where that polarisation's ε₁ rises through zero and ε₂, with the free electrons' part, is 0.33. By axis, the lowest plasmons are: 0.22 eV across c and 0.66 eV along c.", "Up to 8 eV, the mean ε₂ of the transitions between bands has local peaks of 2.5 at 1.6 eV and 5.4 at 2.4 eV. For light polarised along c, the ε₂ of the transitions between bands first reaches 1 at 8.01 eV. It stays under 1 from the plasmon up to 8.01 eV, which is a clear window of 7.35 eV.", "At 633 nm, depending on the polarisation, it reflects 7% across c and 2% along c, a contrast of 5 points.", "Between 0.5 and 5 eV, a small sphere of it in water absorbs with its most prominent peak at 2.72 eV, where its cross-section for each volume is 119 μm² per μm³ and ε is −2.8 + 1.2i for the polarisation that absorbs most. The sphere's plasmon needs ε₁ near −3.5 and a small ε₂.", "From 0.3 eV, the lowest energy that is looked at, to 0.60 eV the crystal is hyperbolic: ε₁ is negative for one polarisation and positive for another, and in both larger in size than ε₂. The loss matters least at 0.38 eV, where ε is 2.3 + 0.36i across c and −4.2 + 1.7i along c. Its upper end is set by the negative ε₁, and just beyond it ε is −0.38 + 0.42i along c. The next widest such range is from 2.65 to 2.95 eV.", "The remaining notes are on the crystal's structure and ground state.", "The magnetic order is undecided, since the lowest states are too close to rank with confidence.", "The Cd ions lie on a symmetry axis and, by a rough count from the net moment, may have their d level partly filled. Uniform strains that split it led to no clearly lower state, but no run started from a Jahn–Teller distortion that alternates from ion to ion. So r²SCAN could have missed a gap that needs such a distortion, or an order of the orbitals or charges."]}, "run_times": {"this_property": ["r²SCAN single point with independent-particle optics (8 atoms, 512 k-points, 89 bands, k·p interpolation between the k-points, spin-polarised): 2.5 min on 4 vCPUs (Intel Xeon)."]}}